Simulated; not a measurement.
{"formula": "Sc4TiRh5", "space_group": "P4/mmm", "property": "optical response and colour of a metal", "method": {"name": "r²SCAN", "program": "dft", "known_error": "In our tests on 21 metals, its reflectance near 633 nm missed the measured one by 4 percentage points in the median, but by 19 to 28 in copper, TiN and AuAl₂, and in an earlier test by 38 in VN."}, "notes": ["The spectrum is that of independent particles, without local fields or spin–orbit coupling. The free electrons' damping isn't calculated, but taken as 0.1 eV. The transitions between bands are smeared by 0.1 eV, and their lifetimes, which would smooth peaks and dips, are left out.", "A reflectance is a flat surface's at normal incidence, and the colour is that of its mirror reflection in daylight. They and ε are means over polarisations. The film is free-standing and has that mean ε, and the sunlight is AM1.5G. The sphere is far smaller than the wavelength, and a value for a range is a mean over photon energy. The dip is the lowest clear local minimum from 390 to 750 nm, and its place is only rough.", "The lowest plasmon is taken as the first energy at which ε₁ rises through zero with an ε₂ under 2, or under 5 if that zero is sharp. The strongest peak of energy loss can lie far higher. Over 8 eV ε₁ often grazes zero, so the plasmon can be many eV wide, and another zero could have counted. Its energy hasn't been tested against measurement."], "structure": {"cell": {"a": 3.182, "c": 16.001}, "sites": [["Sc", "2g", 0, 0, 0.1973], ["Sc", "2g", 0, 0, 0.399], ["Ti", "1a", 0, 0, 0], ["Rh", "1d", 0.5, 0.5, 0.5], ["Rh", "2h", 0.5, 0.5, 0.0914], ["Rh", "2h", 0.5, 0.5, 0.2967]], "relaxed_in": "r²SCAN", "starting_structure": "a calculated one from the Alexandria database"}, "values": {"unscreened_plasma_energy_of_free_electrons_eV": 3.7, "polarisation_of_plasmon_and_onset": "none, as they are those of the mean ε", "lowest_plasmon_eV": 10.9, "interband_onset_eV": null, "reflectance_percent": {"450 nm": 36, "550 nm": 41, "633 nm": 52, "650 nm": 54}, "permittivity_at_633_nm": {"ε1": -3.3, "ε2": 12}, "dip_in_reflectance": {"wavelength_nm": 480, "reflectance_percent": 35}, "interband_ε2": {"0.5 eV": 87, "0.75 eV": 53, "1 eV": 32, "1.25 eV": 25, "1.5 eV": 18, "2 eV": 11, "3 eV": 9.7, "5 eV": 12}, "plasmonic_quality_−ε1/ε2_at_633_nm": 0.28, "colour_CIELAB": {"L*": 71, "a*": 7, "b*": 9, "C*": 11}, "sunlight_absorbed_by_an_opaque_piece_percent": 43, "daylight_through_a_10_nm_film_percent": 41, "width_of_hyperbolic_range_eV": 0.0, "absorption_of_a_small_sphere_in_water_um2_per_um3": {"400 to 700 nm": 18, "700 to 1350 nm": 6.3}, "mean_interband_ε2_from_800_to_2500_nm": 39}, "ground_state": {"method": "r²SCAN", "program": "dft", "energy_above_hull_meV_per_atom": 13, "magnetic_order": "none"}, "notes_on_the_results": {"notes": ["The mean ε₁ first rises through zero at 2.23 eV, but with an ε₂ of 9.7 that is too damped to count as a plasmon. The lowest zero that is sharp, or has little loss, is the plasmon at 10.90 eV.", "Up to 8 eV, the mean ε₂ of the transitions between bands has a local peak of 21 at 4.5 eV. It is already over 1 at 0.3 eV, the lowest energy that is looked at, so no onset is given. A clear window, in which it stays under 1 just above the plasmon, is looked for only where the plasmon lies under 5 eV.", "At 633 nm, depending on the polarisation, it reflects 50% across c and 56% along c, a contrast of 7 points by the unrounded values.", "Between 0.5 and 5 eV, a small sphere of it in water absorbs with its most prominent peak at 2.26 eV, where its cross-section for each volume is 22 μm² per μm³ and ε is −0.78 + 8.5i for the polarisation that absorbs most. By 5 eV that cross-section has risen further, to 40. The sphere's plasmon needs ε₁ near −3.5 and a small ε₂.", "From 2.16 eV to 2.31 eV, ε₁ is negative for one polarisation and positive for another, and that is the widest of several such stretches. But to count as hyperbolic it has to be larger in size than ε₂ in both, and no such range is 0.05 eV wide. Within that stretch it comes nearest at 2.26 eV, where ε is 0.97 + 10i across c and −0.78 + 8.5i along c."]}, "run_times": {"this_property": ["r²SCAN single point with independent-particle optics (10 atoms, 392 k-points, 174 bands, k·p interpolation between the k-points): 2.4 min on 4 vCPUs (AMD EPYC)."]}}